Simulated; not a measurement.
{"formula": "EuS", "space_group": "Fm-3m", "property": "the gap and the moments in HISS, a hybrid with two range separations", "method": {"name": "a middle-range hybrid, starting from the crystal as relaxed in r²SCAN+rVV10", "program": "our DFT code", "run_in": "HISS", "in_general": "HISS has exact exchange only at middle range (Lucero et al., 2012). Spin–orbit coupling and zero-point motion are left out. Allowing for those, in our tests it usually beat HSE06 in main-group semiconductors above 1.5 eV (tetrahedral ones mostly within 0.3), copper and silver halides, and wide-gap ionic crystals, though there it stays too narrow. Narrower gaps were too wide, and transition-metal oxides' by up to 3 eV. Our DFT code gives the levels and the moments, and our own scripts find the band edges among them.", "caveats": ["The ground state's runs didn't search the filling of the open d or f shell, so a state of lower energy, perhaps with a gap, may have been missed.", "With divalent europium a hybrid's gap can depend on the code. In HSE06, on the same structures of 18 such crystals, VASP's gap was 6 to about 75% narrower than that of our DFT code, with a median of 13%. The difference was mostly about 0.2 eV, so it matters most in narrow gaps. Our DFT code is probably nearer to HSE06's own result, since its all-electron and PAW gaps agreed within 3% in three such crystals, though no independent code has confirmed that.", "The authors of HISS fitted its three parameters partly to the band gaps of a small set of solids, and this crystal may have been among them."]}, "notes": ["Our DFT code calculated the crystal as relaxed in r²SCAN+rVV10, with no atom moved and in its magnetic order, in HISS, which has exact exchange only at middle range, on PBE: at most 36%, where two electrons are 0.8 Å apart, and none where they meet or are far apart."], "values": {"band_gap_by_HISS_in_eV": 0.83, "excess_of_the_least_direct_gap_over_the_band_gap_by_HISS_in_eV": 0.33}, "structure": {"cell": {"a": 5.835}, "sites": [["Eu", "4a", 0, 0, 0], ["S", "4b", 0.5, 0.5, 0.5]], "relaxed_in": "r²SCAN+rVV10", "starting_structure": "a measured one from the Crystallography Open Database"}, "notes_on_the_results": {"notes": ["Band gap (HISS): 0.83 eV, indirect, from Γ to X. Both edges belong to the majority spin. The least direct gap within one spin is 1.15 eV, at X. With divalent europium the gap in other hybrids depends on the code: VASP's is usually narrower than our DFT code's.", "Band gap (r²SCAN+rVV10): none, as the valence and conduction bands overlap, by at least 0.23 eV. The density of states at the Fermi level, averaged over about 0.1 eV, is 0.38 per eV per atom. Its spin polarisation is 82%, in favour of the majority spin. It isn't a half-metal: the minority spin has a gap of 2.69 eV, but the Fermi level lies 0.15 eV above it. But r²SCAN puts europium's filled 4f states too high, which often closes a gap, and makes what is said of the two spins unreliable. The electrons here nearly fill whole bands, so the real crystal may well be a semiconductor.", "Moments in HISS: Eu 6.87 (6.77 before) μB, with a net moment of 7.00 μB per formula unit."]}, "run_times": {"this_calculation": ["Our DFT code, HISS single point with band energies, 3 runs (2 atoms, 7×7×7 k-mesh, spin-polarised): from 31 s (bands at 3 k-points) to 66 s (bands at 5 k-points) on 16 vCPUs, summing to 2.2 min.", "Our DFT code, PBEsol+U single point, 2 runs (2 atoms, 4×4×4 k-mesh, spin-polarised): 1 s each on 4 vCPUs (Intel Xeon).", "Our DFT code, PBEsol+U search for the lowest filling of the orbitals (2 atoms, 4×4×4 k-mesh, spin-polarised, light settings): 3 s on 4 vCPUs (Intel Xeon).", "Together these used 36 vCPU-minutes."]}}